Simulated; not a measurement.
{"formula": "TiMoP2", "space_group": "P-3m1", "property": "electric field gradients and quadrupole couplings", "method": {"name": "r²SCAN", "program": "dft", "known_error": "In our tests on 74 crystals, 83 quadrupole couplings of various elements lay typically 10% from the measured ones, and within 25% four times in five, though small ones can be far off."}, "notes": ["The gradients are for atoms at rest. Vzz is the tensor's principal value of largest size. A coupling is the size of eQVzz/h, for the isotope's tabulated quadrupole moment Q (Stone, IAEA, INDC(NDS)-0833, 2021)."], "caution": "Some of these results are doubtful; see the notes after them.", "values": {"sites": {"Ti": {"Vzz_1e21_V_per_m2": -1.16, "asymmetry": 0.0, "Vzz_axis": "along c", "isotope": "49Ti", "quadrupole_coupling_size_MHz": 6.93, "highest_NQR_line_MHz": 1.48}, "Mo": {"Vzz_1e21_V_per_m2": -6.31, "asymmetry": 0.0, "isotope": "95Mo", "quadrupole_coupling_size_MHz": 3.36, "highest_NQR_line_MHz": 1.01}, "P": {"Vzz_1e21_V_per_m2": -1.6, "asymmetry": 0.0}}}, "structure": {"cell": {"a": 3.247, "c": 6.474}, "sites": [["Ti", "1a", 0, 0, 0], ["Mo", "1b", 0, 0, 0.5], ["P", "2d", "1/3", "2/3", 0.2511]], "relaxed_in": "r²SCAN", "starting_structure": "a calculated one from the Alexandria database"}, "ground_state": {"method": "r²SCAN", "program": "dft", "energy_above_hull_meV_per_atom": 92, "magnetic_order": "none"}, "notes_on_the_results": {"notes": ["At Mo and P, a coarser mesh of k-points may change the gradient by up to a quarter, or by 0.04 × 10²¹ V/m² where it is small.", "The remaining notes are on the crystal's structure and ground state.", "Another structure of this formula, one built by analogy with a form of TiWP₂, in space group Imm2, lies 60 meV per atom below the crystal."]}, "run_times": {"this_property": ["r²SCAN single point with electric field gradients, 2 runs (4 atoms): 10 s (8,125 k-points) and 15 s (19,652 k-points) on 16 vCPUs (Intel Xeon)."]}}